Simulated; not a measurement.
{"formula": "Zn2InAsO6", "space_group": "C2/c", "property": "Seebeck coefficient against doping and temperature", "of": {"carriers": "holes"}, "method": {"name": "Boltzmann equation at a constant relaxation time, on r²SCAN's bands with spin–orbit coupling", "program": "The DFT code and BoltzTraP2 26.3.1", "known_error": "In our only tests with gaps over 1 eV in r²SCAN, on three oxides and TiCoSb, whose gaps reach 2.2 eV, it fell short of all 14 measured coefficients, typically by a third."}, "notes": ["BoltzTraP2 interpolated the bands from 165 k-points that symmetry leaves distinct, and misses further points near the edges by about 4 meV.", "Each mass is that of one parabolic band with as many holes and the same conductivity or Seebeck coefficient.", "The values without an axis are for grains of all orientations side by side. In so low a symmetry the axes are the conductivity's principal ones, which are found anew at each doping and temperature.", "While one sign of carrier conducts, the coefficient depends on how the relaxation time changes with energy, and not on its length. The second set of values has scattering in proportion to the density of states, which in doped crystals missed measurements by more, nearly always falling short, and sometimes had the wrong sign.", "Doping only moves the Fermi level in the static crystal's bands, which is crude at 10²¹ per cm³. Phonon drag and polarons are left out, and whether the crystal can be so doped or so heated isn't calculated.", "The remaining notes are on the crystal's structure and ground state.", "The gap of an oxide of Zn, Cd, In or tetravalent Sn in r²SCAN is often half the real one."], "caution": "Some of these results are doubtful; see the notes after them.", "values": {"net_doping_per_cm3": [1e+18, 1e+19, 1e+20, 1e+21], "seebeck_coefficient_microvolt_per_K": {"300 K": [714, 518, 331, 183], "600 K": [849, 651, 453, 262], "900 K": [896, 698, 499, 303]}, "seebeck_coefficient_with_scattering_by_density_of_states_microvolt_per_K": {"300 K": [567, 370, 179, 23], "600 K": [719, 520, 323, 139], "900 K": [800, 602, 404, 214]}, "seebeck_coefficient_by_axis_microvolt_per_K": {"best conducting": {"300 K": [699, 502, 316, 175], "600 K": [843, 644, 447, 257], "900 K": [891, 692, 494, 298]}, "second": {"300 K": [698, 500, 314, 168], "600 K": [848, 650, 453, 264], "900 K": [903, 705, 507, 312]}, "third": {"300 K": [775, 577, 386, 212], "600 K": [859, 661, 463, 266], "900 K": [895, 697, 499, 301]}}, "conductivity_over_relaxation_time_1e18_per_ohm_m_s": {"300 K": [0.0075, 0.074, 0.7, 5.3], "600 K": [0.0039, 0.039, 0.39, 3.6], "900 K": [0.003, 0.03, 0.29, 2.8]}, "conductivity_over_relaxation_time_by_axis_1e18_per_ohm_m_s": {"best conducting": {"300 K": [0.01, 0.1, 0.96, 6.8], "600 K": [0.005, 0.05, 0.49, 4.5], "900 K": [0.0037, 0.037, 0.37, 3.5]}, "second": {"300 K": [0.0072, 0.072, 0.67, 4.8], "600 K": [0.0035, 0.035, 0.34, 3.2], "900 K": [0.0027, 0.027, 0.27, 2.6]}, "third": {"300 K": [0.0048, 0.047, 0.47, 4.3], "600 K": [0.0032, 0.032, 0.32, 3.1], "900 K": [0.0025, 0.025, 0.25, 2.4]}}, "fermi_level_below_the_valence_band_top_eV": {"300 K": [-0.14, -0.08, -0.02, 0.05], "600 K": [-0.37, -0.26, -0.14, -0.01], "900 K": [-0.63, -0.45, -0.27, -0.09]}, "conductivity_mass_in_electron_masses": {"300 K": [3.8, 3.8, 4.0, 5.3], "600 K": [7.2, 7.2, 7.3, 7.9], "900 K": [9.5, 9.5, 9.6, 9.9]}, "seebeck_mass_in_electron_masses": {"300 K": [5.5, 5.6, 6.0, 8.3], "600 K": [7.8, 7.8, 7.9, 8.1], "900 K": [7.5, 7.5, 7.5, 7.5]}, "highest_power_factor_over_relaxation_time_1e10_W_per_m_K2_s": {"300 K": 18, "600 K": 25, "900 K": 26}, "doping_at_that_power_factor_per_cm3": {"300 K": 1e+21, "600 K": 1e+21, "900 K": 1e+21}, "seebeck_coefficient_at_that_power_factor_microvolt_per_K": {"300 K": 183, "600 K": 262, "900 K": 303}, "gap_of_these_bands_eV": 2.04}, "structure": {"cell": {"a": 9.449, "b": 9.029, "c": 5.34, "beta": 97.03}, "sites": [["Zn", "8f", 0.1768, 0.0937, 0.2956], ["In", "4e", 0, 0.4096, 0.25], ["As", "4e", 0, 0.7735, 0.25], ["O", "8f", 0.1026, 0.2453, 0.0578], ["O", "8f", 0.1126, 0.3956, 0.6337], ["O", "8f", 0.1236, 0.0983, 0.6407]], "relaxed_in": "r²SCAN", "starting_structure": "a calculated one from the Alexandria database"}, "ground_state": {"method": "r²SCAN", "program": "dft", "energy_above_hull_meV_per_atom": 50, "magnetic_order": "none"}, "notes_on_the_results": {"notes": ["The bands have a gap of 2.04 eV, against a gap of 2.04 eV without spin–orbit coupling.", "Within 0.3 eV of their top, the valence bands have maxima at the zone-boundary point k = (1, 0, 0) (one valley), at a point near k = (0.7, 0, 0.4) (2 valleys, 0.06 eV lower), at a point near k = (0.87, 0, −0.15) (2 valleys, 0.07 eV lower), at a point near k = (0.52, 0.38, 0.22) (4 valleys, 0.07 eV lower) and further off at other points. Here k is in the reciprocal axes of the conventional cell. Valleys with a barrier of under 15 meV between them count as one.", "The highest power factor is sought among the dopings of 10¹⁷ to 10²¹ per cm³ that give the coefficient the carriers' own sign, and leave the Fermi level within 0.5 eV of the gap. At 300, 600 and 900 K it is still rising at one of those limits."]}, "run_times": {"this_property": ["r²SCAN+SOC single point with band energies, 3 runs (20 atoms, 48 k-points): from 17 s (bands at 46 k-points) to 50 s (bands at 104 k-points) on 16 vCPUs (Intel Xeon), summing to 1.9 min.", "BoltzTraP2, band interpolation and Boltzmann transport (20 atoms, 14 bands, 165 irreducible k-points): 6 s on 4 vCPUs (AMD EPYC).", "BoltzTraP2, band interpolation and search for valleys (20 atoms, 14 bands, 165 irreducible k-points): 4 s on 4 vCPUs (AMD EPYC).", "Together these used 31 vCPU-minutes."]}}